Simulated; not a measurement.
{"formula": "Ba2MgFe2B2P4O18", "space_group": "P1", "property": "Bader charges", "method": {"name": "r²SCAN+U (U = 2.5 eV on Fe), with Bader's analysis of the density", "program": "our DFT code", "known_error": "In our tests on over 100 crystals, our DFT code's and VASP's mean charges of an element differed by 0.01 e in the median, and by about 0.3 e at most, in perchlorates, where our DFT code's match a calculation with all the electrons."}, "notes": ["Sites are numbered by element in the order of the structure's list, and are given only where an element's atoms differ by 0.05 e or more.", "A Bader charge is not an oxidation state: in a salt it's usually smaller, and in an alloy it also counts how the atoms share the space.", "Our own script averages the atoms' charges, and gives any maximum of the density on a bond between two like atoms of a non-metal or metalloid to those atoms.", "The remaining notes are on the crystal's structure and ground state.", "In our tests on oxides, the gap in r²SCAN with a U missed measured ones by 0.5 eV on average, and was about as often too wide as too narrow.", "r²SCAN+U can choose the wrong magnetic order, or give one to a crystal that really has none."], "values": {"mean_charges_e": {"Ba": 1.69, "Mg": 1.78, "Fe": 1.5, "B": 2.45, "P": 3.88, "O": -1.59}, "charges_of_unlike_sites_e": {"Fe1": 1.47, "Fe2": 1.54, "O1": -1.6, "O2": -1.59, "O3": -1.56, "O4": -1.57, "O5": -1.57, "O6": -1.61, "O7": -1.62, "O8": -1.62, "O9": -1.56, "O10": -1.61, "O11": -1.6, "O12": -1.57, "O13": -1.61, "O14": -1.6, "O15": -1.62, "O16": -1.62, "O17": -1.56, "O18": -1.51}, "mean_basin_volumes_Å3": {"Ba": 23.7, "Mg": 4.8, "Fe": 11.3, "B": 1.2, "P": 2.8, "O": 14.6}}, "structure": {"cell": {"a": 5.329, "b": 8.154, "c": 8.214, "alpha": 89.59, "beta": 87.66, "gamma": 80.48}, "sites": [["Ba", "1a", 0, 0, 0], ["Ba", "1a", 0.4444, 0.2388, 0.6248], ["Mg", "1a", 0.4607, 0.3186, 0.102], ["Fe", "1a", 0.2207, 0.6213, 0.3102], ["Fe", "1a", 0.9804, 0.9219, 0.52], ["B", "1a", 0.6078, 0.6641, 0.0547], ["B", "1a", 0.8362, 0.5755, 0.5726], ["P", "1a", 0.4982, 0.9347, 0.2516], ["P", "1a", 0.5194, 0.8225, 0.7483], ["P", "1a", 0.9257, 0.4184, 0.8805], ["P", "1a", 0.9403, 0.3085, 0.3673], ["O", "1a", 0.174, 0.3156, 0.9337], ["O", "1a", 0.1976, 0.3664, 0.3227], ["O", "1a", 0.2402, 0.8741, 0.2873], ["O", "1a", 0.274, 0.9292, 0.6962], ["O", "1a", 0.4566, 0.5595, 0.1284], ["O", "1a", 0.4553, 0.0712, 0.1212], ["O", "1a", 0.4573, 0.7682, 0.9256], ["O", "1a", 0.5909, 0.6614, 0.6452], ["O", "1a", 0.6142, 0.987, 0.4029], ["O", "1a", 0.6896, 0.7868, 0.1701], ["O", "1a", 0.7108, 0.3147, 0.889], ["O", "1a", 0.7354, 0.9251, 0.7432], ["O", "1a", 0.7555, 0.4555, 0.455], ["O", "1a", 0.8093, 0.2576, 0.2219], ["O", "1a", 0.855, 0.5811, 0.9803], ["O", "1a", 0.9844, 0.4689, 0.701], ["O", "1a", 0.9907, 0.1713, 0.4977], ["O", "1a", 0.9929, 0.6785, 0.4988]], "relaxed_in": "r²SCAN+U (U = 2.5 eV on Fe)", "starting_structure": "a calculated one from the Materials Project"}, "ground_state": {"method": "r²SCAN+U", "program": "our DFT code", "energy_above_hull_meV_per_atom": 10, "magnetic_order": "ferrimagnetic"}, "run_times": {"this_property": ["Our DFT code, r²SCAN+U single point with Bader charges (29 atoms, 112 k-points, spin-polarised): 2.0 min on 16 vCPUs (AMD EPYC)."]}}